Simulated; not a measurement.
{"formula": "K4CoO4", "space_group": "P4_2/nmc", "property": "refractive index and optical absorption", "method": {"name": "r²SCAN+U by independent particles, moved to HSE06's gap, without excitons, local fields, phonons or spin–orbit coupling", "program": "dft", "known_error": "We have no test on magnets, and in our tests on 54 other crystals with direct gaps over 1.2 eV, it missed the refractive index measured below the gap by 3% on average."}, "notes": ["In a magnet one shift for all transitions is crude, and those within an ion's own shell, which colour many such crystals, are missing.", "The onsets share the error of HSE06's gap. In our tests on 44 magnetic insulators of 3d metals, HSE06 missed the measured gap, mostly an edge of absorption, by 0.7 eV on average, and was usually too wide.", "The remaining notes are on the crystal's structure and ground state.", "In our tests on oxides, the gap in r²SCAN with a U missed measured ones by 0.5 eV on average, and was about as often too wide as too narrow.", "r²SCAN+U can choose the wrong magnetic order, or give one to a crystal that really has none."], "caution": "The crystal's structure or ground state is in some doubt; see the notes after the results.", "values": {"refractive_index_at_long_wavelengths": 1.79, "electronic_permittivity": 3.2, "refractive_index_at_589_nm": 1.87, "refractive_index_at_589_nm_by_polarisation": {"across c": 1.86, "along c": 1.88}, "birefringence_at_long_wavelengths": 0.017, "birefringence_at_589_nm": 0.021, "abbe_number": 11, "onset_of_direct_absorption_at_1_per_μm_eV": 3.37, "onset_above_band_gap_eV": 0.01, "onset_of_direct_absorption_at_10_per_μm_eV": 3.42, "direct_absorption_at_589_nm_per_μm": 0, "efficiency_of_an_ideal_solar_cell_0.5_μm_thick_by_direct_absorption_percent": 1.6}, "structure": {"origin_choice": 2, "cell": {"a": 7.332, "c": 5.906}, "sites": [["K", "8g", 0.25, 0.0316, 0.6211], ["Co", "2a", 0.75, 0.25, 0.75], ["O", "8g", 0.25, 0.5491, 0.0715]], "relaxed_in": "r²SCAN+U (U = 2.3 eV on Co)", "starting_structure": "a calculated one from the Alexandria database"}, "ground_state": {"method": "r²SCAN+U", "program": "dft", "energy_above_hull_meV_per_atom": 20, "magnetic_order": "antiferromagnetic"}, "notes_on_the_results": {"notes": ["Every transition is moved up by 1.16 eV, which makes the least direct gap 3.37 eV, as in HSE06. That is also its band gap, to within 0.02 eV.", "The transition across r²SCAN+U's least direct gap, at Z, is weak: its Kane energy 2|p|²/m is 0.04 eV, as a mean over polarisations (0.06 across c and 0.00 along c). That is summed over the 2 transitions within about 0.03 eV of the lowest. No transition at that point up to 3.0 eV higher has a mean Kane energy of 1 eV. But absorption is strong just above that gap, so the transition across the least direct gap doesn't describe the edge.", "Up to 10 eV, the mean ε₂, smoothed by 0.1 eV, has 8 peaks, of which the lowest in energy and the most prominent are 4.3 at 3.6 eV, 3.4 at 4.1 eV, 2.7 at 5.4 eV and 6.1 at 6.6 eV.", "The remaining notes are on the crystal's structure and ground state.", "The crystal lies 20 meV per atom above another structure of this formula, one built by analogy with a form of K₄CrO₄, in space group P-1."]}, "run_times": {"this_property": ["HSE06 single point with band energies (18 atoms, 36 k-points, bands at 5 k-points, spin-polarised): 60 s on 16 vCPUs (AMD EPYC).", "r²SCAN+U single point with independent-particle optics (18 atoms, 175 k-points, 151 bands, k·p interpolation between the k-points, spin-polarised): 48 s on 16 vCPUs (AMD EPYC).", "r²SCAN+U single point with independent-particle optics (18 atoms, 175 k-points, 1 k-point for the optics, 38 empty bands, spin-polarised): 59 s on 16 vCPUs (Intel Xeon).", "Together these used 45 vCPU-minutes."]}}